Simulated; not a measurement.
{"film": "amorphous In–Ga–Zn oxide (In:Ga:Zn = 1:4:1)", "defect": "an oxygen vacancy", "method": "Plane-wave PAW DFT in VASP 6.6.1, with the potentials In_d, Ga_d_GW, Zn, O and H, at 450 eV, in a periodic amorphous cell of about 72 metal atoms, made self-consistent at the one k-point (¼, ¼, ¼). Each run begins with a rough one in PBEsol, which in a charged cell gives a BRMIX warning, as it starts from neutral atoms. Every run is a single point at a structure that r²SCAN relaxed in our DFT code, in a cell that a learned potential had quenched. A defect's structure is a minimum from a search about one site. It needn't be the lowest there, nor its charge the stable one. The cell has one defect for about 100 O, and a uniform background cancels any charge. Its O are matched to the perfect film's by the least movement, which also names any vacant site, and a distance from the defect is from the nearest of that site and its H. r²SCAN and LAK are meta-GGAs, and HSE06 is a screened hybrid. A hyperfine coupling, as ESR or ENDOR sees it, is between the cell's one unpaired electron and a nucleus, with the atoms at rest, scalar relativity and no spin–orbit coupling. It has an isotropic (Fermi contact) part and a dipolar one, and its principal values include both. The core's polarisation is included for O, and left out for the metals. The nuclear g-factors are 5.586 for ¹H, −0.758 for ¹⁷O, 1.231 for ¹¹⁵In, 1.344 for ⁶⁹Ga and 0.350 for ⁶⁷Zn, from PySCF's table. An atom's spin is that within its own sphere, so the atoms' spins add up to less than one, and H's small sphere holds only about 37% of a neutral H atom's. The spread is the share of the atoms over which the spin lies, by the participation ratio of their spins' sizes. The pattern's standard deviation is that in field of all the ESR lines together, resolved splittings included, from the couplings of all the cell's In, Ga and H, taken as those isotopes, over all directions, at a g of 2 and in a much greater field. It isn't one line's width, and where one nucleus gives most of it, ESR may see separate lines. In, Ga and Zn count as bonded to O within 2.65, 2.35 and 2.5 Å, and to H within 2.45, 2.2 and 2.25, and H to O within 1.3.", "film's_making": "The film is modelled by 8 cubic, periodic and stoichiometric cells of 174 atoms, with no surface and no hydrogen of their own. A learned potential cooled each from a melt, at 10 K/ps from 1,900 to 700 K, at no pressure. r²SCAN relaxed the cells to zero pressure, though a cube keeps a shear stress of about 1 GPa, and aged them: it put a vacancy (neutral, and +2) or a proton at each O, or a hydride beside each metal atom, relaxed, undid that and relaxed again, and kept any form that was over 0.04 eV lower with no O–O or metal–metal bond. A wider search can still find lower ones. A sputtered or ALD film isn't made so, and its structure may differ.", "known_errors": "Such a form is almost never the stable one, and many sites have none. Of about 2,100, 99% lay over the mean of the two neighbouring charges in HSE06, and a neutral H atom by 1.7 to 3.2 eV. In eight small radicals in r²SCAN, each element's largest principal values were on average within 3% of those of PySCF with all electrons. In another, whose spin lies in a p orbital of O, r²SCAN's isotropic part there was 50% too large, and HSE06's 4%. At a Zn with spin in its d shell, the core's term that is left out can exceed the isotropic coupling. In six defects' cells in r²SCAN, four k-points moved the largest isotropic coupling by at most 3%, though in three the gap closed, so a larger cell, which wasn't tried, might not hold the electron so. LAK's and HSE06's values are at r²SCAN's structure, and would differ at their own. No second code has repeated a film.", "lab_check": "Against the largest principal values at ten nuclei, of interstitial Zn in ZnSe, H in CaF₂, muonium in MgO and the radicals ZnH, GaO and InO, HSE06's median miss was 5%, with eight within 30%, which passes our bars of 15% and three quarters. r²SCAN's was 5%, and LAK's 6%. But the only Ga and In among them, in GaO and InO, were 46 and 68% too small in HSE06, 30 and 44% in r²SCAN, and 10 and 12% in LAK. We found no measured coupling of a vacancy, or in a film.", "series": "Hyperfine couplings: oxygen vacancies in amorphous In–Ga–Zn oxide (In:Ga:Zn = 1:4:1)", "cell": {"name": "cell 6, site 136", "atoms_with_no_defect": "In12 Ga48 Zn12 O102", "side_Å": 13.08, "film's_density_g/cm³": 5.53}, "charge": "+1", "metals_about_the_vacant_site_in_the_perfect_film": "InGaZn", "atoms_within_4_Å_of_the_defect_or_described_below,_by_their_numbers_in_this_cell,_xyz_in_Å": "the vacant site: 0.00 0.00 0.00; Ga 57: -0.01 -1.37 -0.95; In 3: 0.72 -0.39 1.80; O 86: 0.06 0.11 -2.05; O 77: 0.37 1.72 1.73; Zn 66: 0.29 1.96 -1.59; O 112: 1.51 -2.40 -1.15; O 85: -1.35 -2.55 -1.02; O 137: 2.08 2.18 -0.84; O 146: 3.07 -0.09 0.66; Ga 46: -1.13 2.66 1.42; O 109: -1.17 3.04 -0.41; O 104: 1.88 -2.29 1.55; O 130: -2.73 1.77 1.28; Ga 16: 3.00 -1.83 -0.20; Ga 37: 3.33 0.89 -0.92; O 82: -0.30 -1.04 3.46; O 94: -3.51 0.05 -1.11; Zn 71: -3.13 -1.87 -1.07; In 10: -3.06 2.13 -0.90; Ga 23: 0.67 -0.07 -3.82; O 103: 3.41 -0.72 -1.79; O 167: 2.20 0.39 3.30; In 2: 1.25 -4.34 -1.84; Zn 64: 2.98 -2.92 3.08", "about_this_form": ["The perfect film here is a lower form of the cell, to which the search for this defect led."], "electrons": "one more than O²⁻, OH⁻, H⁻ and H₂ need", "energy_over_the_mean_of_the_two_neighbouring_charges'_forms_in_HSE06_in_dft,_which_is_positive_if_this_form_is_never_the_stable_one_eV": 0.8, "spin's_spread": {"r²SCAN": 0.049, "LAK": 0.049, "HSE06": 0.044}, "atom_with_the_most_spin_in_its_sphere": {"r²SCAN": "In 3", "LAK": "In 3", "HSE06": "In 3"}, "nuclei,_which_are_any_H_and_the_atoms_with_the_most_spin_or_contact_density": [{"nucleus": "¹¹⁵In of atom 3", "neighbours": "O at 2.06, 2.14, 2.24, 2.24 and 2.63 Å; nearest metal Ga at 3.01 Å", "from_the_defect_Å": 1.98, "in_the_perfect_film": "O at 2.05, 2.10, 2.13, 2.25 and 2.25 Å; nearest metal Zn at 3.06 Å", "moved_from_there_Å": 0.2, "spin_in_s,_p_and_d": {"r²SCAN": "0.063 0.063 0.012", "LAK": "0.066 0.069 0.010", "HSE06": "0.074 0.065 0.013"}, "isotropic_coupling_MHz": {"r²SCAN": 1869, "LAK": 1812, "HSE06": 2025}, "principal_values_MHz": {"r²SCAN": [1795, 1799, 2013], "LAK": [1735, 1737, 1965], "HSE06": [1946, 1948, 2182]}}, {"nucleus": "⁶⁹Ga of atom 57", "neighbours": "O at 1.78, 1.85 and 1.85 Å; nearest metal In at 3.01 Å", "from_the_defect_Å": 1.67, "in_the_perfect_film": "O at 1.80, 1.84, 1.86 and 1.87 Å; nearest metal Zn at 2.90 Å", "moved_from_there_Å": 0.34, "spin_in_s,_p_and_d": {"r²SCAN": "0.040 0.069 0.017", "LAK": "0.040 0.067 0.016", "HSE06": "0.042 0.073 0.017"}, "isotropic_coupling_MHz": {"r²SCAN": 754, "LAK": 750, "HSE06": 753}, "principal_values_MHz": {"r²SCAN": [701, 705, 856], "LAK": [693, 697, 859], "HSE06": [698, 702, 859]}}, {"nucleus": "¹⁷O of atom 85", "neighbours_(and_how_many_O_each_metal_has)": "Ga at 1.78 Å (3 O), Zn at 1.90 Å (4 O), In at 2.24 Å (6 O)", "from_the_defect_Å": 3.06, "in_the_perfect_film": "Ga at 1.80 Å (4 O), Zn at 1.90 Å (4 O), In at 2.18 Å (6 O)", "moved_from_there_Å": 0.12, "spin_in_s,_p_and_d": {"r²SCAN": "0.003 0.074 0.000", "LAK": "0.003 0.078 0.000", "HSE06": "0.003 0.066 0.000"}, "isotropic_coupling_MHz": {"r²SCAN": -23.9, "HSE06": -20.1}, "principal_values_MHz": {"r²SCAN": [-8.6, -9.4, -53.8], "LAK": [-11.4, -12.5, -56.4], "HSE06": [-6.3, -6.9, -47.1]}}, {"nucleus": "¹⁷O of atom 104", "neighbours_(and_how_many_O_each_metal_has)": "Zn at 1.98 Å (4 O), Zn at 1.98 Å (5 O), Ga at 2.13 Å (5 O), In at 2.24 Å (5 O)", "from_the_defect_Å": 3.35, "in_the_perfect_film": "Zn at 1.97 Å (4 O), Zn at 2.00 Å (5 O), Ga at 2.06 Å (5 O), In at 2.25 Å (5 O)", "moved_from_there_Å": 0.18, "spin_in_s,_p_and_d": {"r²SCAN": "0.005 0.065 0.000", "LAK": "0.005 0.064 0.000", "HSE06": "0.006 0.066 0.000"}, "isotropic_coupling_MHz": {"r²SCAN": -44.0, "LAK": -46.0, "HSE06": -45.7}, "principal_values_MHz": {"r²SCAN": [-31.4, -31.4, -69.2], "LAK": [-34.2, -34.5, -69.4], "HSE06": [-32.7, -32.7, -71.5]}}, {"nucleus": "⁶⁷Zn of atom 64", "neighbours": "O at 1.90, 1.96, 1.98, 2.11 and 2.30 Å; nearest metal Ga at 2.70 Å", "from_the_defect_Å": 5.19, "in_the_perfect_film": "O at 1.93, 1.95, 2.00, 2.13 and 2.25 Å; nearest metal Ga at 2.73 Å", "moved_from_there_Å": 0.17, "spin_in_s,_p_and_d": {"r²SCAN": "0.002 0.002 0.003", "LAK": "0.002 0.002 0.003", "HSE06": "0.002 0.002 0.002"}, "isotropic_coupling_MHz": {"r²SCAN": 9.1, "LAK": 8.8, "HSE06": 8.2}, "principal_values_MHz": {"r²SCAN": [8.1, 8.4, 10.7], "LAK": [7.8, 8.1, 10.3], "HSE06": [7.4, 7.6, 9.5]}}, {"nucleus": "¹¹⁵In of atom 2", "neighbours": "O at 2.04, 2.08, 2.09, 2.13 and 2.16 Å; nearest metal Ga at 2.89 Å", "from_the_defect_Å": 4.88, "in_the_perfect_film": "O at 2.05, 2.06, 2.10, 2.13 and 2.16 Å; nearest metal Ga at 2.89 Å", "moved_from_there_Å": 0.09, "spin_in_s,_p_and_d": {"r²SCAN": "0.002 0.001 0.001", "LAK": "0.002 0.001 0.001", "HSE06": "0.002 0.001 0.001"}, "isotropic_coupling_MHz": {"r²SCAN": 50.8, "LAK": 44.8, "HSE06": 46.4}, "principal_values_MHz": {"r²SCAN": [48.6, 49.2, 54.7], "LAK": [42.5, 43.1, 48.7], "HSE06": [44.2, 44.7, 50.3]}}], "ESR_pattern's_standard_deviation_mT": {"whole": {"r²SCAN": 194.5, "LAK": 188.8, "HSE06": 210.4}, "without_the_nucleus_that_adds_most": {"r²SCAN": 30.8, "LAK": 30.5, "HSE06": 30.6}}, "run_times": ["r²SCAN single point with spin, and hyperfine couplings, in VASP (173 atoms): 2,351 s on 16 vCPUs (AMD EPYC).", "LAK single point with spin, and hyperfine couplings, in VASP (173 atoms): 3,188 s on 16 vCPUs (AMD EPYC).", "HSE06 single point with spin, and hyperfine couplings, in VASP (173 atoms): 3,870 s on 32 vCPUs (Intel Xeon)."]}